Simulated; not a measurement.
{"formula": "Li6TeO6", "space_group": "R-3", "property": "spin–orbit splittings at the band edges", "method": {"name": "r²SCAN with spin–orbit coupling", "program": "dft", "known_error": "In our tests on 11 semiconductors with no atom heavier than tellurium, r²SCAN's split-off energies were typically 5% under the measured ones (in Carrier and Wei, arXiv:cond-mat/0403409), while its gaps are usually too narrow, and its spin splittings have had only one test against measurement (Sakano et al., arXiv:1205.3005)."}, "notes": ["The bands, and so the gap, were made self-consistent with spin–orbit coupling, with no atom moved.", "The crystal has an inversion, which with time reversal keeps every level twofold, so no band's spins are split.", "Coordinates of k are in the reciprocal axes of the conventional cell.", "The remaining notes are on the crystal's structure and ground state.", "The gap in r²SCAN is typically 20 to 30% too narrow, by our tests."], "caution": "The crystal's structure or ground state is in some doubt; see the notes after the results.", "values": {"r²SCAN_gap_without_the_coupling_eV": 3.9, "r²SCAN_gap_with_the_coupling_eV": 3.9, "valence_top_at": "near k = (0.69, 0.06, 0.15)", "conduction_bottom_at": "Γ", "valence_spin_splitting_meV": 0, "valence_spin_splitting_coefficient_α_eV_Å": 0, "conduction_spin_splitting_meV": 0, "conduction_spin_splitting_coefficient_α_eV_Å": 0}, "structure": {"cell": {"a": 7.885, "c": 6.955}, "sites": [["Li", "18f", 0.0935, 0.3988, -0.0068], ["Te", "3a", 0, 0, 0], ["O", "18f", 0.1086, 0.6034, 0.8262]], "relaxed_in": "r²SCAN", "starting_structure": "a calculated one from the Alexandria database"}, "ground_state": {"method": "r²SCAN", "program": "dft", "energy_above_hull_meV_per_atom": 0, "magnetic_order": "none"}, "notes_on_the_results": {"notes": ["Without the coupling, neither edge is a threefold level that lies clear of the other bands, so no split-off energy is given.", "The remaining notes are on the crystal's structure and ground state.", "The crystal's relaxation moved far from the starting structure.", "Learned potentials relaxed some other structures of this formula and put them higher, and DFT didn't calculate them, so one may still be lower."]}, "run_times": {"this_property": ["r²SCAN+SOC single point with band energies (13 atoms, 100 k-points, with a search for the band edges over many further k-points): 12 s on 16 vCPUs (Intel Xeon)."]}}